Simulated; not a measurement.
{"formula": "Au2(SeO3)2(SeO4)", "space_group": "Cmc2_1", "property": "electric field gradients and quadrupole couplings", "method": {"name": "r²SCAN+rVV10", "program": "dft", "known_error": "These runs use's own PAW data, which differ from the ground state's."}, "notes": ["The gradients are for atoms at rest. Vzz is the tensor's principal value of largest size. A coupling is the size of eQVzz/h, for the isotope's tabulated quadrupole moment Q (Stone, IAEA, INDC(NDS)-0833, 2021). A site's number counts its element's sites in the structure's order.", "Spin–orbit coupling is left out, which can move the gradients at and beside Au. In our tests it moved some heavy elements' by next to nothing, and Bi's in Bi₂Se₃ by over half.", "The remaining notes are on the crystal's structure and ground state.", "In our tests on compounds of Rh, Ir, Pd, Pt or Au with oxygen or a halogen, the gap in r²SCAN+rVV10 was typically 30 to 50% narrower than HSE06's, which may itself be too wide."], "caution": "Some of these results are doubtful; see the notes after them.", "structure": {"cell": {"a": 16.738, "b": 6.293, "c": 8.269}, "sites": [["Au", "8b", 0.1597, 0.0324, 0], ["Se", "4a", 0, 0.1351, 0.6558], ["Se", "8b", 0.1605, 0.4587, 0.3785], ["O", "4a", 0, 0.2349, 0.476], ["O", "4a", 0, 0.2897, 0.8111], ["O", "8b", 0.0793, 0.0362, 0.1783], ["O", "8b", 0.1533, 0.3461, 0.0219], ["O", "8b", 0.1698, 0.2776, 0.535], ["O", "8b", 0.2402, 0.0287, 0.8212]], "relaxed_in": "r²SCAN+rVV10", "starting_structure": "a measured one from the Crystallography Open Database"}, "values": {"sites": {"Au": {"Vzz_1e21_V_per_m2": -3.78, "asymmetry": 0.38, "Vzz_axis": "at 61° to its shortest bond (to O)", "isotope": "197Au", "quadrupole_coupling_size_MHz": 50.0, "highest_NQR_line_MHz": 25.6}, "Se1": {"Vzz_1e21_V_per_m2": -12.2, "asymmetry": 0.38}, "Se2": {"Vzz_1e21_V_per_m2": -34.7, "asymmetry": 0.16}, "O1": {"Vzz_1e21_V_per_m2": 18.2, "asymmetry": 0.04, "isotope": "17O", "quadrupole_coupling_size_MHz": 11.2, "highest_NQR_line_MHz": 3.37}, "O2": {"Vzz_1e21_V_per_m2": 17.7, "asymmetry": 0.01, "isotope": "17O", "quadrupole_coupling_size_MHz": 10.9, "highest_NQR_line_MHz": 3.28}, "O3": {"Vzz_1e21_V_per_m2": -15.9, "asymmetry": 0.96, "isotope": "17O", "quadrupole_coupling_size_MHz": 9.86, "highest_NQR_line_MHz": 2.62}, "O4": {"Vzz_1e21_V_per_m2": 15.3, "asymmetry": 0.9, "isotope": "17O", "quadrupole_coupling_size_MHz": 9.46, "highest_NQR_line_MHz": 2.54}, "O5": {"Vzz_1e21_V_per_m2": -15.6, "asymmetry": 0.85, "isotope": "17O", "quadrupole_coupling_size_MHz": 9.63, "highest_NQR_line_MHz": 2.61}, "O6": {"Vzz_1e21_V_per_m2": 14.4, "asymmetry": 0.85, "isotope": "17O", "quadrupole_coupling_size_MHz": 8.91, "highest_NQR_line_MHz": 2.41}}}, "ground_state": {"method": "r²SCAN+rVV10", "program": "dft", "energy_above_hull_meV_per_atom": 8, "magnetic_order": "none"}, "notes_on_the_results": {"notes": ["By Löwdin's projections in the DFT code, Au's d orbitals hold 8.97 electrons, and dxy + dx²−y² − (dxz + dyz)/2 − dz² is −0.56, with z along the axis of Vzz. These counts move charge from anions to cations, so they compare only between sites with like neighbours, and to about 0.03 electron. A positive imbalance makes Vzz more positive, but uneven p orbitals, which aren't counted, often outweigh it.", "The gradient at Au is less sure than the known error says. Those of linear gold(I) were 11 to 38% too small, and those of square-planar gold(III) up to 1.9 mm/s off, most of all where the measured one is near zero.", "Where the asymmetry is near 1, Vzz's sign and axis say little."]}, "run_times": {"this_property": ["r²SCAN+rVV10 single point with electric field gradients (30 atoms, 96 k-points): 68 s on 4 vCPUs (Intel Xeon).", "r²SCAN+rVV10 single point (30 atoms, 96 k-points): 28 s on 16 vCPUs (AMD EPYC).", "Together these used 12 vCPU-minutes."]}}